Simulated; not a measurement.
{"material": "amorphous SiO₂/largely crystalline HfO₂ with an oxide layer of 75% Sr and 25% Lu", "family": "dipole layers between amorphous silica and largely crystalline hafnia", "design": {"dopant": "Sr", "codopant": "Lu", "share": 25}, "added_cations_1e14_per_cm2": {"Lu": 1.81, "Sr": 5.44}, "method": "Learned potentials made this structure. NEP89 quenched the two films, and PET-MAD relaxed them, and then, with every mass set to 25 u, melted the middle of the stack at 5000 K, held it at 3200 K for 4.5 ps, cooled it to 1400 K in 9 ps and then to 100 K, and relaxed it. r²SCAN at 500 eV (PAW, Γ point, dipole correction) then relaxed it for up to 12 steps, towards 0.12 eV/Å. Atoms tagged 0 stayed where the potentials put them, and those tagged 2 moved as one body. The undoped stacks' and crystalline oxides' values were calculated beforehand in the DFT code, with the same PAW files. A threshold shift is the vacuum step of a blank, which is the same stack with a layer of HfO₂, less this stack's.", "check_against_measurements": "This method missed its check: for six elements, differences between mean shifts were 0.32 V off, where 0.25 was allowed and predicting no change gives 0.44. That supports a large change's direction, and not its size. The other quantities are unchecked. No measured shift was compared for Lu. Measured with Sr alone, in other stacks: the most negative of five caps of unknown dose (Kirsch et al., Applied Physics Letters, 2008), whose shifts were 0.25 to 0.6 V in size (Sivasubramani et al., VLSI Symposium 2007).", "limits": "There is no silicon channel, gate metal or fixed charge, and the layer was put at the interface by hand. The potentials have no explicit long-range electrostatics. PET-MAD's energies favour large dipoles more than r²SCAN's do, so it probably exaggerates differences between layers. The slab's free faces can set its gap. The melt's height is fixed by an assumed volume for each oxide, which the added thickness mostly repeats.", "note": "This is one small glass. Its step scatters from glass to glass by 0.6 to 1.2 V, depending on the layer, so only the mean of many is a prediction. A state's shares are as the DFT code divides it among the atoms, and another division would give other shares.", "zero_of_the_shifts": "The blank only adds HfO₂ to HfO₂, which should shift nothing, yet its vacuum step lies 0.26 ± 0.05 V from that of the stack with no layer, for an unknown cause. So the zero of these shifts is unsure by about that much, and those from the blank were mostly more negative than the measured ones.", "threshold_shift_of_all_cells_V": {"mean": -1.041, "standard_error": 0.085, "cells": 128, "mean_from_the_stack_with_no_layer": -0.776}, "r2SCAN": {"vacuum_step_hafnia_less_silica_eV": -0.966, "slab_gap_eV": 3.743, "highest_filled_state_shares": {"Si": 0.0, "O": 0.75, "Hf": 0.01, "Sr": 0.03, "Lu": 0.22}, "lowest_empty_state_shares": {"Si": 0.03, "O": 0.55, "Hf": 0.28, "Sr": 0.13, "Lu": 0.0}, "threshold_shift_V": -0.542, "largest_force_left_eV_per_angstrom": 0.091, "dopants": {"Lu": {"effective_coordination_number": 5.59, "oxygen_bond_angstrom": 2.211, "share_of_its_oxygens_on_Si": 0.2, "share_of_its_oxygens_on_Hf": 0.6}, "Sr": {"effective_coordination_number": 5.34, "oxygen_bond_angstrom": 2.537, "share_of_its_oxygens_on_Si": 0.42, "share_of_its_oxygens_on_Hf": 0.5}}, "Si_O_Si_bridges": 45, "oxygens_on_one_Si": 6, "O_O_bonds": 0}, "structure_from_the_learned_potentials": {"cell_angstrom": [10.5, 10.5, 29.0], "elements": "Si O O O O O O Si O Si O O Si O Si Si O O O O O O O Si O Si Si Si O Si O O Si O Si O O O Si Si O O O O O O Si Si O O O O O O Si Si O O O O O Si Si O O O O Si O Si O Si O Hf Hf O Hf Hf Hf O O Hf Hf O O Hf Hf O Hf O O O O O O O Hf O Hf Hf O O O Hf O O O O O O Hf O O Hf O O O Hf O O O Hf O O O Hf O Hf O O O O O O O Hf Hf O Hf Hf O O O O O O O O Sr Lu Sr Sr O Sr Sr O O Lu Sr O O", "tags": "00010101010100010110011010101001110000010110100111100011001011001011111012222121222122121121212221111221221122111111122222211221112121211221211111111111111111111", "positions_angstrom": [[4.192, 7.309, 6.25], [10.113, 2.678, 6.926], [5.676, 0.878, 5.128], [4.654, 4.399, 11.93], [7.445, 2.252, 6.633], [4.987, 8.261, 10.409], [2.158, 2.069, 6.404], [5.627, 8.225, 11.943], [2.629, 6.923, 6.022], [1.528, 1.039, 12.393], [1.363, 6.406, 8.35], [2.784, 5.823, 10.534], [7.486, 5.762, 8.584], [6.693, 7.176, 8.471], [5.198, 10.013, 5.947], [8.905, 0.243, 9.624], [8.448, 8.192, 6.383], [7.886, 5.417, 10.098], [6.771, 7.05, 11.871], [10.499, 6.681, 5.982], [5.989, 3.708, 5.26], [3.807, 3.366, 9.822], [0.974, 7.893, 10.398], [3.377, 1.341, 7.2], [1.695, 9.966, 11.832], [1.363, 6.176, 6.722], [9.097, 0.32, 12.421], [5.959, 2.256, 6.01], [4.739, 7.913, 13.244], [1.162, 3.162, 7.086], [6.44, 9.789, 6.968], [8.998, 6.055, 12.584], [1.346, 6.352, 9.997], [10.445, 10.274, 9.908], [8.837, 1.728, 7.23], [5.156, 6.067, 5.89], [8.263, 9.516, 8.786], [6.666, 4.734, 7.63], [5.213, 7.354, 9.088], [0.178, 5.8, 12.632], [4.788, 8.552, 5.344], [5.914, 1.882, 12.152], [5.074, 5.768, 9.623], [4.737, 2.256, 7.11], [8.288, 0.609, 11.058], [1.644, 3.34, 8.641], [6.424, 5.077, 6.036], [6.266, 0.549, 13.065], [5.863, 3.393, 14.176], [2.302, 0.983, 13.77], [0.319, 4.674, 13.779], [8.926, 6.031, 7.9], [8.643, 1.626, 8.838], [3.774, 10.405, 6.616], [5.807, 3.461, 12.606], [7.691, 5.745, 11.66], [4.245, 7.67, 7.847], [7.83, 5.786, 5.535], [6.242, 9.72, 12.123], [1.404, 4.589, 6.399], [0.896, 7.121, 13.196], [0.459, 9.239, 11.066], [8.938, 6.659, 6.39], [8.978, 0.225, 6.618], [10.388, 1.29, 12.651], [2.813, 1.052, 8.697], [0.387, 5.483, 11.001], [2.526, 2.385, 9.641], [1.957, 1.984, 11.113], [4.064, 4.832, 10.471], [7.197, 4.284, 12.214], [8.029, 9.513, 7.176], [4.269, 6.983, 19.855], [9.52, 1.6, 23.446], [4.272, 9.434, 22.345], [0.773, 7.995, 23.869], [6.021, 1.598, 23.446], [0.742, 3.134, 18.783], [9.52, 6.85, 23.445], [4.18, 9.645, 20.141], [2.522, 8.317, 22.052], [7.77, 9.436, 22.348], [2.521, 6.846, 23.442], [5.981, 4.415, 18.239], [0.767, 5.554, 23.811], [0.771, 4.183, 22.343], [9.481, 5.932, 19.667], [7.766, 5.556, 23.818], [2.48, 0.496, 19.703], [0.763, 9.665, 20.148], [7.772, 2.749, 23.872], [4.27, 1.66, 19.762], [6.021, 3.069, 22.056], [6.947, 1.761, 18.876], [7.772, 7.998, 23.872], [4.27, 7.995, 23.871], [7.769, 4.186, 22.346], [4.355, 5.886, 15.673], [7.728, 8.411, 18.193], [5.918, 0.391, 19.798], [7.792, 9.84, 20.136], [2.521, 3.066, 22.051], [4.269, 2.746, 23.87], [4.184, 8.426, 18.22], [7.766, 0.307, 23.82], [9.509, 0.347, 21.861], [7.706, 7.014, 19.829], [7.262, 5.925, 15.197], [0.773, 2.745, 23.87], [2.516, 0.342, 21.86], [2.519, 5.903, 19.715], [7.833, 4.462, 20.147], [2.538, 7.143, 18.038], [4.084, 3.195, 18.489], [5.93, 9.786, 18.157], [4.14, 8.784, 16.218], [2.328, 1.959, 18.117], [0.771, 9.433, 22.344], [9.519, 8.321, 22.057], [6.016, 0.346, 21.86], [0.767, 0.304, 23.813], [4.271, 4.184, 22.343], [2.517, 5.592, 21.859], [9.738, 4.517, 18.188], [7.73, 3.143, 16.389], [6.021, 6.847, 23.445], [6.015, 5.595, 21.859], [5.977, 5.882, 19.675], [0.804, 4.466, 20.266], [2.427, 9.751, 18.114], [4.271, 0.304, 23.816], [0.728, 6.976, 19.744], [6.022, 8.32, 22.057], [4.225, 4.469, 20.186], [9.508, 5.596, 21.86], [7.944, 3.373, 18.325], [9.646, 0.381, 19.736], [9.52, 3.071, 22.057], [2.521, 1.597, 23.443], [0.735, 8.348, 18.065], [4.27, 5.553, 23.815], [5.953, 7.21, 17.943], [0.821, 1.68, 20.169], [9.538, 9.705, 18.118], [2.414, 4.471, 18.186], [9.526, 1.997, 18.474], [4.746, 2.579, 16.758], [9.728, 9.295, 12.225], [2.068, 5.801, 15.953], [5.843, 4.445, 15.959], [9.219, 7.469, 15.042], [6.958, 0.745, 16.295], [7.947, 0.622, 13.551], [2.509, 8.681, 13.954], [3.432, 0.786, 15.896], [5.473, 0.388, 14.428], [9.389, 7.179, 17.933], [5.681, 7.516, 15.349], [8.6, 3.882, 14.271], [7.508, 8.719, 16.199], [0.865, 8.034, 16.114]]}, "structure_after_r2SCAN": {"cell_angstrom": [10.5, 10.5, 29.0], "elements": "Si O O O O O O Si O Si O O Si O Si Si O O O O O O O Si O Si Si Si O Si O O Si O Si O O O Si Si O O O O O O Si Si O O O O O O Si Si O O O O O Si Si O O O O Si O Si O Si O Hf Hf O Hf Hf Hf O O Hf Hf O O Hf Hf O Hf O O O O O O O Hf O Hf Hf O O O Hf O O O O O O Hf O O Hf O O O Hf O O O Hf O O O Hf O Hf O O O O O O O Hf Hf O Hf Hf O O O O O O O O Sr Lu Sr Sr O Sr Sr O O Lu Sr O O", "tags": "00010101010100010110011010101001110000010110100111100011001011001011111012222121222122121121212221111221221122111111122222211221112121211221211111111111111111111", "positions_angstrom": [[4.192, 7.309, 6.25], [10.113, 2.678, 6.926], [5.676, 0.878, 5.128], [4.608, 4.401, 11.914], [7.445, 2.252, 6.633], [4.965, 8.304, 10.358], [2.158, 2.069, 6.404], [5.624, 8.249, 11.87], [2.629, 6.923, 6.022], [1.472, 1.095, 12.345], [1.363, 6.406, 8.35], [2.779, 5.854, 10.53], [7.486, 5.762, 8.584], [6.693, 7.176, 8.471], [5.198, 10.013, 5.947], [8.896, 0.246, 9.614], [8.448, 8.192, 6.383], [7.904, 5.411, 10.079], [6.766, 7.073, 11.801], [10.499, 6.681, 5.982], [5.989, 3.708, 5.26], [3.809, 3.382, 9.79], [0.949, 7.915, 10.378], [3.377, 1.341, 7.2], [1.659, 10.02, 11.798], [1.363, 6.176, 6.722], [9.056, 0.348, 12.397], [5.959, 2.256, 6.01], [4.69, 7.965, 13.128], [1.162, 3.162, 7.086], [6.44, 9.789, 6.968], [8.994, 6.036, 12.534], [1.34, 6.374, 9.987], [10.434, 10.292, 9.891], [8.837, 1.728, 7.23], [5.156, 6.067, 5.89], [8.263, 9.516, 8.786], [6.666, 4.734, 7.63], [5.213, 7.354, 9.088], [0.18, 5.801, 12.574], [4.788, 8.552, 5.344], [5.883, 1.877, 11.967], [5.07, 5.776, 9.624], [4.737, 2.256, 7.11], [8.262, 0.618, 11.031], [1.644, 3.34, 8.641], [6.424, 5.077, 6.036], [6.222, 0.571, 12.926], [5.862, 3.295, 14.054], [2.235, 1.078, 13.716], [0.353, 4.674, 13.71], [8.926, 6.031, 7.9], [8.643, 1.626, 8.838], [3.774, 10.405, 6.616], [5.783, 3.43, 12.494], [7.669, 5.755, 11.629], [4.245, 7.67, 7.847], [7.83, 5.786, 5.535], [6.294, 9.715, 12.033], [1.404, 4.589, 6.399], [0.886, 7.132, 13.118], [0.434, 9.258, 11.054], [8.938, 6.659, 6.39], [8.978, 0.225, 6.618], [10.336, 1.33, 12.603], [2.813, 1.052, 8.697], [0.377, 5.479, 10.95], [2.532, 2.394, 9.626], [1.919, 2.032, 11.079], [4.041, 4.846, 10.455], [7.155, 4.289, 12.135], [8.029, 9.513, 7.176], [4.141, 7.179, 19.584], [9.383, 1.829, 23.144], [4.135, 9.662, 22.044], [0.636, 8.223, 23.568], [5.884, 1.827, 23.145], [0.628, 3.337, 18.494], [9.383, 7.078, 23.143], [4.042, 9.85, 19.855], [2.385, 8.546, 21.751], [7.633, 9.665, 22.047], [2.385, 7.075, 23.14], [5.878, 4.587, 17.975], [0.631, 5.783, 23.51], [0.634, 4.412, 22.042], [9.363, 6.14, 19.38], [7.629, 5.785, 23.517], [2.347, 0.709, 19.418], [0.617, 9.892, 19.836], [7.635, 2.977, 23.571], [4.158, 1.86, 19.472], [5.884, 3.298, 21.755], [6.943, 1.928, 18.706], [7.635, 8.226, 23.571], [4.134, 8.224, 23.569], [7.633, 4.415, 22.045], [4.261, 5.968, 15.454], [7.614, 8.614, 17.944], [5.79, 0.587, 19.507], [7.657, 10.005, 19.841], [2.384, 3.295, 21.75], [4.132, 2.974, 23.569], [4.049, 8.606, 17.976], [7.629, 0.536, 23.519], [9.372, 0.576, 21.56], [7.582, 7.216, 19.544], [7.167, 6.016, 14.98], [0.637, 2.974, 23.568], [2.38, 0.571, 21.558], [2.385, 6.099, 19.423], [7.711, 4.682, 19.868], [2.401, 7.34, 17.772], [3.96, 3.396, 18.216], [5.784, 10.001, 17.853], [4.001, 8.887, 15.975], [2.216, 2.157, 17.843], [0.635, 9.662, 22.043], [9.383, 8.55, 21.756], [5.879, 0.575, 21.559], [0.631, 0.533, 23.512], [4.134, 4.413, 22.042], [2.381, 5.821, 21.558], [9.617, 4.727, 17.902], [7.644, 3.269, 16.173], [5.884, 7.075, 23.144], [5.878, 5.824, 21.557], [5.856, 6.079, 19.386], [0.672, 4.685, 19.966], [2.312, 9.955, 17.834], [4.135, 0.532, 23.515], [0.6, 7.193, 19.472], [5.885, 8.548, 21.756], [4.093, 4.675, 19.889], [9.372, 5.825, 21.558], [7.85, 3.561, 18.081], [9.493, 0.605, 19.429], [9.384, 3.299, 21.756], [2.384, 1.826, 23.142], [0.616, 8.556, 17.801], [4.134, 5.782, 23.514], [5.828, 7.401, 17.675], [0.692, 1.899, 19.881], [9.394, 9.924, 17.82], [2.289, 4.668, 17.888], [9.444, 2.201, 18.153], [4.703, 2.679, 16.565], [9.699, 9.32, 12.212], [1.968, 5.92, 15.656], [5.758, 4.537, 15.716], [9.124, 7.591, 14.852], [6.869, 0.919, 16.044], [7.883, 0.683, 13.487], [2.48, 8.783, 13.896], [3.362, 0.891, 15.775], [5.36, 0.411, 14.237], [9.272, 7.389, 17.657], [5.607, 7.621, 15.206], [8.604, 3.902, 14.141], [7.405, 8.864, 15.944], [0.763, 8.246, 15.862]]}, "run_times": ["melt and quench of 2 cells with the learned potential PET-MAD, 64 runs (161 atoms): 2,335 to 5,266 s each on 4 vCPUs (AMD EPYC, Intel Xeon).", "r²SCAN relaxation, 128 runs (161 atoms): 110 to 1,275 s each on 16 vCPUs (AMD EPYC, Intel Xeon).", "HSE06 single point, 4 runs (161 atoms): 382 to 676 s each on 16 vCPUs (AMD EPYC)."]}